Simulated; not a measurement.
{"formula": "Na2In2GeSe6", "space_group": "Cc", "property": "relaxed structure and ground state", "method": {"name": "vdW-DF2", "program": "VASP 6.6.1", "in_general": "The crystal is relaxed with density functional theory in VASP, a plane-wave PAW code, using vdW-DF2, a nonlocal van der Waals functional, with spin. DFT starts from a learned potential's guess (PET-MAD or PET-OMat) where that lies near the starting structure, and from the starting structure too where the guess goes far. A few collinear magnetic orders are tried wherever a moment survives, and the relaxation keeps the starting symmetry unless such an order lowers it. All this is at 0 K, for perfectly ordered crystals, without zero-point energy, spin–orbit coupling or a Hubbard U. VASP gives the energies, forces and stresses, and our own optimiser moves the atoms and the cell, with the stress corrected for the finite cutoff."}, "structure": {"cell": {"a": 13.288, "b": 8.3, "c": 13.426, "beta": 109.37}, "sites": [["Na", "4a", 0, 0.0806, 0], ["Na", "4a", 0.219, 0.2965, 0.6716], ["In", "4a", 0.0375, 0.4185, 0.3152], ["In", "4a", 0.3526, 0.063, 0.009], ["Ge", "4a", 0.2903, 0.2284, 0.2546], ["Se", "4a", 0.0207, 0.2739, 0.4882], ["Se", "4a", 0.2109, 0.0035, 0.8121], ["Se", "4a", 0.2131, 0.2544, 0.0636], ["Se", "4a", 0.2488, 0.4669, 0.3428], ["Se", "4a", 0.4135, 0.2066, 0.6287], ["Se", "4a", 0.4845, 0.2376, 0.3022]], "relaxed_in": "vdW-DF2", "starting_structure": "a measured one from the Crystallography Open Database", "before_relaxation": {"space_group": "Cc", "cell": {"a": 12.707, "b": 8.116, "c": 12.76, "beta": 108.7}, "sites": [["Na", "4a", 0, 0.0736, 0], ["Na", "4a", 0.2173, 0.317, 0.6601], ["In", "4a", 0.0325, 0.4233, 0.3082], ["In", "4a", 0.3487, 0.0663, 0.0032], ["Ge", "4a", 0.2877, 0.2244, 0.2525], ["Se", "4a", 0.0147, 0.2762, 0.4789], ["Se", "4a", 0.208, 0.006, 0.8069], ["Se", "4a", 0.2128, 0.2582, 0.0606], ["Se", "4a", 0.2452, 0.4588, 0.341], ["Se", "4a", 0.4122, 0.1953, 0.6214], ["Se", "4a", 0.4817, 0.2344, 0.2987]]}}, "values": {"volume_Å3_per_atom": 31.75, "density_g_per_cm3": 3.91, "formation_energy_eV_per_atom": -0.702, "band_gap_eV": 0.95, "least_direct_gap_eV": 0.97, "magnetic_order": "none"}, "measured": ["Measured at an unlisted temperature: a = 12.707 Å, b = 8.116 Å, c = 12.760 Å and β = 108.70° (Zhou et al., Dalton Transactions, 2016; COD 7038848). The relaxed volume is 12.1% larger. In the measured cell, the relaxed fractional coordinates put every atom within 0.19 Å of its measured place."], "notes_on_the_results": {"notes": ["Relaxed Na₂In₂GeSe₆: space group Cc, 22 atoms in the primitive cell, 31.75 Å³ per atom, 3.91 g/cm³", "Neighbours: Na1 has 5 Se at 2.96 to 3.33 Å [distorted NaSe₅ trigonal bipyramid]. Na2 has 4 Se at 2.93 to 3.10 Å [NaSe₄, with angles of 94 to 123°]. In1 and In2 have 4 Se at 2.69 to 2.74 Å [InSe₄ tetrahedron, angles 93 to 118°]. Ge has 4 Se (2 at 2.44, 1 at 2.45 and 1 at 2.46 Å) [GeSe₄ tetrahedron, angles 104 to 118°]. Se1 and Se5 have 2 In at 2.69 to 2.72 Å and 2 Na at 2.93 to 2.96 Å. Se2, Se3 and Se6 have 1 Ge at 2.44 to 2.45 Å, 1 In at 2.72 to 2.73 Å and 1 Na at 3.00 to 3.10 Å. Se4 has 1 Ge at 2.46 Å, 1 In at 2.74 Å and 2 Na at 2.95 and 3.33 Å. The shortest Na–Ge distance is 3.88 Å and In–Ge 3.91 Å.", "DFT ends in this structure both from the starting structure and from a learned potential's guess.", "Formation energy: −0.702 eV per atom, from bcc Na (space group Im-3m), tetragonal In (space group I4/mmm), Ge (space group Fd-3m) and trigonal Se (space group P3_121).", "Magnetism: no moments survive from a start with parallel spins.", "Band gap (vdW-DF2): 0.95 eV, indirect, from a point near k = (0, 0.18, 0) to Γ. At their nearest, the two edges' k-points lie 0.13 Å⁻¹ apart. The least direct gap is 0.97 eV, at Γ. Here k is in the reciprocal axes of the conventional cell."]}, "run_times": {"this_calculation": ["The learned potential PET-MAD, first guess at the structure, which DFT may not use (22 atoms): 12 s on 4 vCPUs (AMD EPYC).", "VASP, vdW-DF2 single point, 3 runs (22 atoms): from 1.9 min (9 k-points, spin-polarised, light settings) to 2.1 min (15 k-points, spin-polarised, light settings) on 32 vCPUs (AMD EPYC), summing to 6.1 min.", "The learned potential PET-OMat, finite-difference Hessian to precondition DFT's relaxation, 4 runs (22 atoms): 11 to 14 s each on 4 vCPUs, summing to 50 s.", "VASP, vdW-DF2 relaxation, 4 runs (22 atoms): from 3.0 min (9 k-points, 3 steps) to 6.2 min (9 k-points, 7 steps) on 32 vCPUs, summing to 18 min.", "VASP, vdW-DF2 single point with band energies (22 atoms, 32 k-points, bands at 100 k-points): 11 min on 32 vCPUs (AMD EPYC).", "Together these used 19 vCPU-hours."]}}